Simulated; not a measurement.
{"formula": "Ba2RhZn3Ge4", "space_group": "P-4m2", "property": "optical response and colour of a metal", "method": {"name": "r²SCAN", "program": "dft", "known_error": "In our tests on 21 metals, its reflectance near 633 nm missed the measured one by 4 percentage points in the median, but by 19 to 28 in copper, TiN and AuAl₂, and in an earlier test by 38 in VN."}, "notes": ["The spectrum is that of independent particles, without local fields or spin–orbit coupling. The free electrons' damping isn't calculated, but taken as 0.1 eV. The transitions between bands are smeared by 0.1 eV, and their lifetimes, which would smooth peaks and dips, are left out.", "A reflectance is a flat surface's at normal incidence, and the colour is that of its mirror reflection in daylight. They and ε are means over polarisations. The film is free-standing and has that mean ε, and the sunlight is AM1.5G. The sphere is far smaller than the wavelength, and a value for a range is a mean over photon energy. The dip is the lowest clear local minimum from 390 to 750 nm, and its place is only rough.", "The lowest plasmon is taken as the first energy at which ε₁ rises through zero with an ε₂ under 2, or under 5 if that zero is sharp. The strongest peak of energy loss can lie far higher. Over 8 eV ε₁ often grazes zero, so the plasmon can be many eV wide, and another zero could have counted. Its energy hasn't been tested against measurement."], "values": {"unscreened_plasma_energy_of_free_electrons_eV": 4.52, "least_unscreened_plasma_energy_over_polarisations_eV": 2.46, "polarisation_of_plasmon_and_onset": "across c", "lowest_plasmon_eV": 12.08, "interband_onset_eV": null, "reflectance_percent": {"450 nm": 50, "550 nm": 56, "633 nm": 52, "650 nm": 53}, "permittivity_at_633_nm": {"ε1": -1.9, "ε2": 15}, "dip_in_reflectance": {"wavelength_nm": 620, "reflectance_percent": 52}, "interband_ε2": {"0.5 eV": 50, "0.75 eV": 51, "1 eV": 36, "1.25 eV": 18, "1.5 eV": 19, "2 eV": 15, "3 eV": 9.7, "5 eV": 8.5}, "plasmonic_quality_−ε1/ε2_at_633_nm": 0.13, "colour_CIELAB": {"L*": 79, "a*": -5, "b*": 4, "C*": 7}, "sunlight_absorbed_by_an_opaque_piece_percent": 40, "daylight_through_a_10_nm_film_percent": 29, "width_of_hyperbolic_range_eV": 0.0, "absorption_of_a_small_sphere_in_water_um2_per_um3": {"400 to 700 nm": 20, "700 to 1350 nm": 6.0}, "mean_interband_ε2_from_800_to_2500_nm": 34}, "structure": {"cell": {"a": 4.513, "c": 10.453}, "sites": [["Ba", "2g", 0, 0.5, 0.2477], ["Rh", "1a", 0, 0, 0], ["Zn", "1b", 0.5, 0.5, 0], ["Zn", "2g", 0, 0.5, 0.6288], ["Ge", "1c", 0.5, 0.5, 0.5], ["Ge", "1d", 0, 0, 0.5], ["Ge", "2g", 0, 0.5, 0.8855]], "relaxed_in": "r²SCAN", "starting_structure": "a calculated one from the Alexandria database"}, "ground_state": {"method": "r²SCAN", "program": "dft", "energy_above_hull_meV_per_atom": 102, "magnetic_order": "none"}, "notes_on_the_results": {"notes": ["The free electrons' plasma energy is 4.52 eV (5.2 across c and 2.5 along c). The plasmon is given for light polarised across c, where the crystal conducts best. With the transitions between bands, the lowest plasmon lies at 12.08 eV, where that polarisation's ε₁ rises through zero and ε₂, with the free electrons' part, is 0.80.", "For light polarised across c, the ε₂ of the transitions between bands is already over 1 at 0.3 eV, the lowest energy that is looked at, so no onset is given. A clear window, in which it stays under 1 just above the plasmon, is looked for only where the plasmon lies under 5 eV.", "At 633 nm, by axis, ε is −5.4 + 16i across c and 5.1 + 12i along c. Depending on the polarisation, it reflects 58% across c and 40% along c, a contrast of 17 points by the unrounded values.", "The absorption of a small sphere of it in water has no strong, clear peak between 0.5 and 5 eV, but rises to 61 μm² per μm³ by 5 eV. The sphere's plasmon needs ε₁ near −3.5 and a small ε₂.", "From 1.31 eV to 4.26 eV, ε₁ is negative for one polarisation and positive for another, and that is the widest of several such stretches. But to count as hyperbolic it has to be larger in size than ε₂ in both, and no such range is 0.05 eV wide. Within that stretch it comes nearest at 1.92 eV, where ε is −6.1 + 16i across c and 4.7 + 12i along c."]}, "run_times": {"this_property": ["r²SCAN single point with independent-particle optics (10 atoms, 294 k-points, 147-point k-mesh for the optics, 142 bands, k·p interpolation between the k-points): 94 s on 4 vCPUs (AMD EPYC)."]}}